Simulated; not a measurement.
{"formula": "Sc5Ru4Pd", "space_group": "P4/mmm", "property": "phonon-limited electrical resistivity", "method": {"name": "Harmonic phonons and their coupling to the electrons by linear response in r²SCAN, without spin–orbit coupling, and then the Boltzmann equation, whose result our own script scales to the converged plasma energy", "program": "dft", "known_error": "In our tests it gave 0.35 to 1.6 times the measured resistivities of 37 compounds, and typically 0.85 times."}, "notes": ["The mesh of phonons stands for a supercell 13 Å wide. The electrons' smearing of 0.4 eV, with which the phonons were calculated, can hide a weak charge-density wave. For the sums over the Fermi surface, the phonons and their coupling were interpolated onto a much denser mesh.", "The resistivity that is given without an axis is the inverse of the conductivity's mean over directions, the mean free path is a mean too, and the plasma energy a root mean square.", "In our tests on 20 superconductors, λ in r²SCAN was typically 1.5 times the value inferred from experiment."], "values": {"resistivity_300K_microohm_cm": 7.7, "resistivity_by_axis_300K_microohm_cm": {"a": 7.6, "c": 8.0}, "resistivity_rise_300K_percent_per_K": 0.37, "resistivity_77K_microohm_cm": 1.1, "resistivity_of_8nm_wire_along_best_of_three_axes_300K_microohm_cm": 13, "current_weighted_mean_free_path_300K_nm": 15, "drude_lifetime_300K_fs": 21, "electronic_thermal_conductivity_by_wiedemann_franz_300K_W_per_m_K": 95, "plasma_energy_eV": 5.5, "plasma_energy_by_axis_eV": {"a": 5.7, "c": 5.3}, "root_mean_square_fermi_speed_1e6_m_per_s": 0.6, "states_of_both_spins_at_fermi_level_per_eV_per_atom": 0.54, "electron_phonon_coupling_lambda": 0.23, "transport_electron_phonon_coupling": 0.22, "phonon_energy_below_which_half_of_the_transport_coupling_lies_meV": 18, "phonon_energy_below_which_half_of_the_resistivity_at_77K_lies_meV": 16}, "structure": {"cell": {"a": 3.219, "c": 15.976}, "sites": [["Sc", "1a", 0, 0, 0], ["Sc", "2g", 0, 0, 0.1976], ["Sc", "2g", 0, 0, 0.3928], ["Ru", "2h", 0.5, 0.5, 0.0999], ["Ru", "2h", 0.5, 0.5, 0.3009], ["Pd", "1d", 0.5, 0.5, 0.5]], "relaxed_in": "r²SCAN", "starting_structure": "a calculated one from the Alexandria database"}, "ground_state": {"method": "r²SCAN", "program": "dft", "energy_above_hull_meV_per_atom": 4, "magnetic_order": "none"}, "notes_on_the_results": {"notes": ["In μΩ cm, the resistivity is 1207 times the transport coupling, λ_tr, over the square of the plasma energy in eV, times 0.95 for how fully 300 K excites the phonons, and times 0.93 for the rest: the current favours the states that scatter least, and the bands change within kT of the Fermi level. The rise with temperature and the value at 77 K are by Ziman's formula, which at 77 K lay 10 to 80% above the full Boltzmann equation in our tests.", "The wire is a square one along a, the best of three directions at right angles, whose walls scatter every electron diffusely. Wires in other directions may differ: in our two tests on cubic metals, they gave up to 7% more in NiAl, and about twice as much in ReO₃.", "The mean free path isn't scaled to the converged plasma energy, and its convergence with the mesh for the Fermi surface wasn't checked. With an eighth of the points on the mesh for the Fermi surface, the resistivity comes out 1% higher, and the wire's differs by 1%. The full mesh's density of states is within 3% of the converged one. The phonons' own mesh wasn't refined. At q = (0, 0, 0.5), q = (0.5, 0, 0.5) and q = (0.5, 0.5, 0.5) in the reciprocal axes of the cell that is given, where a distortion would double the primitive cell, the phonons are merely interpolated, so an instability there could be missed."]}, "run_times": {"this_property": ["r²SCAN single point, 2 runs (10 atoms): 8 s (50 k-points) and 32 s (512 k-points) on 4 vCPUs (Intel Xeon).", "r²SCAN relaxation (10 atoms, 256 k-points, 3 steps): 4 s on 16 vCPUs (AMD EPYC).", "r²SCAN DFPT electron–phonon coupling with its ground state, Boltzmann resistivity and Eliashberg equations (10 atoms, 432 k-points, 16-point q-mesh, 8,192-point fine k- and q-mesh): 29 min on 60 vCPUs (Intel Xeon).", "Together these used 29 vCPU-hours."]}}